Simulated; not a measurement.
{"formula": "ZrMo2O8", "space_group": "C2/m", "property": "core-level binding energy in X-ray photoemission", "of": {"line": "Mo 3d5/2"}, "method": {"name": "HSE06 without the valence electrons' spin–orbit coupling, with a core electron taken out of one atom in a supercell of 66 atoms, and the valence electrons relaxed (ΔSCF)", "program": "dft", "known_error": "In our tests without moments, this calculation in HSE06 put 15 measured lines of elements past Ti too low by 0.4 to 2.8 eV, so only differences between one element's crystals should be set against measurements."}, "notes": ["The hole leaves the supercell charged. The DFT code adds 0.49 eV for its periodic images, with the electrons' permittivity of 3.7 to 4.5 that it gives in r²SCAN.", "Counted from the valence band's top, an energy tells as much of that top as of the atom's charge, and a spectrum that is counted from the Fermi level would lie higher.", "The energies are the calculation's own, with no measured line to set their scale. In the supercell, the DFT code's search for a lower state of the electrons was off. Satellites, vibrations and surfaces are left out.", "The remaining notes are on the crystal's structure and ground state.", "In a wide-gap oxide of Ti, V, Nb, Ta, Mo or W, the gap in r²SCAN+rVV10 is typically 0 to 15% below the measured edge of absorption, by our tests."], "caution": "The crystal's structure or ground state is in some doubt; see the notes after the results.", "values": {"binding_energy_from_the_valence_band_top_eV": 228.33, "counted_from": "the valence band's top"}, "structure": {"cell": {"a": 9.713, "b": 6.024, "c": 5.384, "beta": 94.35}, "sites": [["Zr", "2a", 0, 0, 0], ["Mo", "4i", 0.3452, 0, 0.3171], ["O", "4i", 0.1612, 0, 0.2839], ["O", "4i", 0.3882, 0, 0.6324], ["O", "8j", 0.107, 0.2446, 0.8243]], "relaxed_in": "r²SCAN+rVV10", "starting_structure": "a calculated one from the Materials Project"}, "ground_state": {"method": "r²SCAN+rVV10", "program": "dft", "energy_above_hull_meV_per_atom": 26, "magnetic_order": "none"}, "notes_on_the_results": {"notes": ["The same calculation in plain r²SCAN gives 230.09 eV. Part of that difference is the core's own, and alike in all of the element's crystals.", "The remaining notes are on the crystal's structure and ground state.", "The crystal's relaxation moved far from the starting structure.", "The crystal lies 26 meV per atom above another structure of this formula, a measured one (COD 1540280) in space group C2/c."]}, "run_times": {"this_property": ["HSE06 single point (11 atoms, 36 k-points): 16 s on 16 vCPUs (AMD EPYC).", "r²SCAN DFPT permittivity and Born charges with their ground state (11 atoms, 72 k-points, 288-point k-mesh for the field's response in a reduced basis): 72 s on 16 vCPUs (AMD EPYC).", "pydefect, image-charge correction: 1 s on 4 vCPUs (Intel Xeon).", "HSE06 ΔSCF core-level binding energy from a ground state and a spin-polarised core-hole run (66 atoms, 6 k-points): 8.7 min on 32 vCPUs (AMD EPYC).", "r²SCAN+rVV10 single point (11 atoms, 36 k-points): 5 s on 4 vCPUs (AMD EPYC).", "r²SCAN single point (11 atoms, 36 k-points): 2 s on 4 vCPUs (AMD EPYC).", "r²SCAN ΔSCF core-level binding energy from a ground state and a spin-polarised core-hole run (66 atoms, 6 k-points): 44 s on 16 vCPUs (AMD EPYC).", "Together these used 5.2 vCPU-hours."]}}